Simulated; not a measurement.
{"formula": "TeSe2", "space_group": "P2_1", "property": "Pockels effect", "method": {"name": "r²SCAN perturbation theory for χ⁽²⁾, the Raman tensors and the Born charges, and r²SCAN+rVV10 finite displacements for the vibrations at Γ, in a clamped cell at 0 K and at low optical frequency", "program": "The DFT code, with our own scripts for combining those by Veithen, Gonze and Ghosez's formula", "known_error": "In our tests on three crystals whose gaps in r²SCAN are under 1.5 eV, CdSe's r was 0.9 times the measured one, GaAs's 1.4 times, and CuCl's had the wrong sign."}, "notes": ["r is in Voigt's notation, with x along a, y along b and z normal to both. Symmetry gives the entries that aren't listed, and all change sign in the inverted crystal.", "Each largest value is over all polarisations of the light and directions of the field. The field's sense, which isn't given, is the one that makes r positive, and its parts' signs follow that.", "A field E changes the refractive index n by −n³rE/2.", "The electrons' and the ions' parts are given for the six largest entries only.", "The values leave out spin–orbit coupling.", "The remaining notes are on the crystal's structure and ground state.", "Without spin–orbit coupling, a narrow gap in r²SCAN+rVV10 of a compound of Sb, Te, Hg or Tl can be too wide as well as too narrow."], "values": {"largest_r_pm_per_V": 29.7, "largest_n3r_pm_per_V": 1252, "largest_n3r_over_the_permittivity_along_the_field_pm_per_V": 58.2, "of_the_largest_r": {"light_polarised": "along b", "field": "along b", "electrons_part_pm_per_V": 10.2, "ions_part_pm_per_V": 19.6, "clamped_permittivity_along_the_field": 22.4, "vibrations_that_give_most": [{"frequency_cm-1": 99, "part_pm_per_V": 13.1, "kinetic_energy": "54% on Se and 46% on Te"}, {"frequency_cm-1": 40, "part_pm_per_V": 2.66, "kinetic_energy": "53% on Se and 47% on Te"}, {"frequency_cm-1": 124, "part_pm_per_V": 2.29, "kinetic_energy": "75% on Se and 25% on Te"}]}, "of_the_largest_n3r_over_the_permittivity": {"light_polarised": "at θ = 87° from z and φ = 92° from x", "field": "at θ = 48° from z and φ = −89° from x", "refractive_index": 3.477, "r_pm_per_V": 22.3, "electrons_part_pm_per_V": 7.84, "ions_part_pm_per_V": 14.4, "clamped_permittivity_along_the_field": 16.1, "vibrations_that_give_most": [{"frequency_cm-1": 99, "part_pm_per_V": 9.63, "kinetic_energy": "54% on Se and 46% on Te"}, {"frequency_cm-1": 40, "part_pm_per_V": 1.95, "kinetic_energy": "53% on Se and 47% on Te"}]}, "r_pm_per_V": {"r22": 29.7, "r32": -6.67, "r12": 6.41, "r52": 6.38, "r61": 4.98, "r41": 4.21, "r43": -4.01, "r63": 1.14}, "electrons_parts_pm_per_V": {"r22": 10.2, "r32": -6.38, "r12": 2.26, "r52": 2.13, "r61": 2.69, "r41": 2.56}, "ions_parts_pm_per_V": {"r22": 19.6, "r32": -0.29, "r12": 4.15, "r52": 4.25, "r61": 2.3, "r41": 1.65}, "refractive_indices_for_light_polarised": {"along z": 2.793, "along b": 3.479, "along a": 3.798}}, "structure": {"cell": {"a": 5.245, "b": 4.15, "c": 8.799, "beta": 102.66}, "sites": [["Te", "2a", 0.0989, 0, 0.2296], ["Se", "2a", 0.2839, 0.8975, 0.8781], ["Se", "2a", 0.489, 0.391, 0.331]], "relaxed_in": "r²SCAN+rVV10", "starting_structure": "a calculated one from the Alexandria database"}, "ground_state": {"method": "r²SCAN+rVV10", "program": "dft", "energy_above_hull_meV_per_atom": 28, "magnetic_order": "none"}, "notes_on_the_results": {"notes": ["The electrons' response keeps r²SCAN's own gap, which is about 1.1 eV on its k-mesh, though a mesh can miss the band edges. The cell is clamped, as above its acoustic resonances, so the part that a piezoelectric strain adds is left out.", "The product n³r is largest for about the same light and field as r.", "The remaining notes are on the crystal's structure and ground state.", "The crystal lies 28 meV per atom above another structure of this formula, one from the Materials Project in space group C2."]}, "run_times": {"this_property": ["r²SCAN DFPT Raman tensors and χ⁽²⁾ with their ground state (6 atoms, 90 k-points, 400-point k-mesh for the density and further k-points of its own for the field's response): 5.4 min on 16 vCPUs (Intel Xeon).", "r²SCAN+rVV10 finite-difference Γ-point phonons with their ground state (6 atoms, 120 k-points): 67 s on 16 vCPUs (AMD EPYC).", "r²SCAN DFPT permittivity and Born charges with their ground state (6 atoms, 120 k-points, further k-points of its own for the field's response): 50 s on 16 vCPUs (AMD EPYC).", "Together these used 2.0 vCPU-hours."]}}